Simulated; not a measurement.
{"material": "V(110) on TiSi-ended Ti₅Si₃(10−11) (Mn₅Si₃ structure)", "family": "metal films on silicides and a germanide", "design": {"metal": "V(110)", "substrate": "Ti5Si3(10-11):TiSi"}, "interface": "V(110) on TiSi-ended Ti₅Si₃(10−11) (Mn₅Si₃ structure)", "metal_structure": "bcc", "model": "A clean film on a clean face, at 0 K. It is strained to a common cell with at least six of its atoms to a layer, and never to a smaller one or a multiple of that, even where the two lattices match, so it usually meets the face at many different sites. The work of adhesion is the work to part them, or twice the metal's surface energy if that is less. The contact angle follows from it by the Young–Dupré equation.", "method": "r²SCAN+rVV10 with PAW at 450 eV, in the DFT code. The learned potential PET-MAD searched for the face's reconstruction and the film's placing, and DFT relaxed the lowest that it found, with the ceramic's lower half held and the film's outer layers rigid. There is no dipole correction. Each material's crystal and surface energy, and an insulator's band edges, were calculated once beforehand, and aren't among this design's timed runs.", "check_against_measurements": {"summary": "No measurement of wetting was found for these crystals, so the values are unchecked. On insulating oxides and halides, the same method's changes were 0.73 J/m² off, against 0.84 for predicting none.", "properties": {}}, "known_limit": "The work to part is the strained film's, while the metal's surface energy is the unstrained one. The contact angle, the cap on the work of adhesion and any interface energy therefore mix the two, and may be biased where the strain changes the film's area by over 5%, as it does in this cell. The size of that bias wasn't calculated.", "warnings": ["This face's ending names its highest atoms, or an ionic crystal's highest cation, which needn't make up its whole outer plane."], "caution": "Some of these results are doubtful; see the notes after them.", "work_of_adhesion_J_per_m2": 3.92, "work_to_part_J_per_m2": 3.92, "work_to_part_before_sides_relax_J_per_m2": 5.22, "work_to_part_by_PET_MAD_J_per_m2": 3.55, "given_back_as_sides_relax_J_per_m2": {"film": 1.08, "ceramic": 0.22}, "contact_angle_degrees": 70, "metal_surface_energy_J_per_m2": 2.92, "ceramic_surface_energy_mean_of_both_faces_J_per_m2": 2.6, "first_layer_above_highest_ceramic_atom_angstrom": 1.51, "first_layer_to_nearest_ceramic_atom": {"V–Ti": {"least_angstrom": 2.16, "mean_angstrom": 2.76, "film_atoms": 18, "film_atoms_near_the_least": 4, "near_means_within_angstrom": 0.35}, "V–Si": {"least_angstrom": 2.33, "mean_angstrom": 2.83, "film_atoms": 18, "film_atoms_near_the_least": 11, "near_means_within_angstrom": 0.35}}, "in_the_top_angstrom_of_a_cell_of_the_bare_face": "3 Ti and 3 Si", "area_angstrom2": 122.1, "film_principal_strains": [0.0622, 0.0196], "angle_as_laid_between_film_shortest_in_plane_bond_and_face_shortest_repeat_degrees": 20.2, "k_mesh": [4, 2, 1], "crystals": ["Ti₅Si₃ is indexed in P63/mcm, with a = 7.432 Å, c = 5.100 Å, as DFT relaxed it. It started from the Crystallography Open Database's entry 1541130, which PET-MAD relaxed first."], "structure_relaxed_by_PET_MAD": {"cell_angstrom": [[3.064, 6.771, 0.0], [-14.963, 6.771, 0.0], [0.0, 0.0, 29.897]], "elements": ["Ti", "Ti", "Ti", "Ti", "Si", "Si", "Ti", "Ti", "Ti", "Ti", "Si", "Si", "Ti", "Ti", "Si", "Si", "Ti", "Ti", "Ti", "Ti", "Si", "Si", "Ti", "Ti", "Ti", "Ti", "Si", "Si", "Ti", "Ti", "Si", "Si", "Ti", "Ti", "Ti", "Ti", "Si", "Si", "Ti", "Ti", "Ti", "Ti", "Si", "Si", "Ti", "Ti", "Si", "Si", "Ti", "Ti", "Ti", "Ti", "Si", "Si", "Ti", "Ti", "Ti", "Ti", "Si", "Si", "Ti", "Ti", "Si", "Si", "Ti", "Ti", "Ti", "Ti", "Si", "Si", "Ti", "Ti", "Ti", "Ti", "Si", "Si", "Ti", "Ti", "Si", "Si", "Ti", "Ti", "Ti", "Ti", "Si", "Si", "Ti", "Ti", "Ti", "Ti", "Si", "Si", "Ti", "Ti", "Si", "Si", "V", "V", "V", "V", "V", "V", "V", "V", "V", "V", "V", "V", "V", "V", "V", "V", "V", "V", "V", "V", "V", "V", "V", "V", "V", "V", "V", "V", "V", "V", "V", "V", "V", "V", "V", "V", "V", "V", "V", "V", "V", "V", "V", "V", "V", "V", "V", "V", "V", "V", "V", "V", "V", "V", "V", "V", "V", "V", "V", "V", "V", "V", "V", "V", "V", "V", "V", "V", "V", "V", "V", "V"], "positions_angstrom": [[-3.651, 2.605, 5.5], [-9.601, 9.376, 5.5], [1.181, 2.77, 5.7], [-4.768, 9.541, 5.7], [-0.786, 6.891, 5.846], [-9.8, 6.891, 5.846], [1.796, 7.247, 5.846], [-7.218, 7.247, 5.846], [-5.739, 4.661, 6.399], [-11.688, 11.432, 6.399], [-4.654, 7.025, 6.165], [-13.667, 7.025, 6.165], [-2.682, 5.23, 6.44], [-8.632, 12.001, 6.44], [-1.295, 3.04, 6.533], [-7.244, 9.811, 6.533], [-2.668, 8.343, 7.215], [-11.682, 8.343, 7.215], [0.328, 4.964, 7.283], [-8.686, 4.964, 7.283], [-4.104, 3.46, 7.873], [-10.054, 10.23, 7.873], [-2.686, 1.252, 7.895], [-8.636, 8.023, 7.895], [0.307, 1.906, 8.243], [-5.643, 8.677, 8.243], [2.285, 6.273, 8.226], [-6.728, 6.273, 8.226], [-4.134, 5.951, 8.548], [-13.148, 5.951, 8.548], [-1.558, 6.375, 8.6], [-10.572, 6.375, 8.6], [-6.443, 3.924, 9.23], [-12.392, 10.694, 9.23], [-1.888, 3.914, 9.218], [-7.838, 10.685, 9.218], [-3.666, 8.21, 9.786], [-12.68, 8.21, 9.786], [-1.084, 8.627, 9.914], [-10.098, 8.627, 9.914], [0.384, 5.937, 10.229], [-8.629, 5.937, 10.229], [-1.565, 1.589, 10.231], [-7.514, 8.36, 10.231], [-5.594, 6.61, 10.554], [-14.608, 6.61, 10.554], [-4.212, 4.385, 10.652], [-10.162, 11.156, 10.652], [0.377, 2.896, 11.254], [-5.574, 9.68, 11.246], [-2.575, 6.254, 11.208], [-11.575, 6.245, 11.228], [2.005, 4.772, 11.833], [-6.998, 4.785, 11.829], [-2.54, 9.313, 11.906], [-11.568, 9.322, 11.891], [-2.559, 3.22, 12.249], [-8.51, 9.994, 12.233], [-0.62, 7.538, 12.198], [-9.65, 7.57, 12.258], [-1.075, 0.511, 12.566], [-7.056, 7.308, 12.574], [-4.47, 7.71, 12.656], [-13.446, 7.702, 12.667], [-0.348, 5.229, 13.293], [-9.355, 5.263, 13.325], [-4.774, 5.244, 13.216], [-10.746, 12.01, 13.217], [-0.632, 2.757, 13.926], [-6.592, 9.561, 13.906], [-4.004, 9.969, 13.913], [-13.014, 9.964, 13.943], [-2.532, 7.212, 14.239], [-11.507, 7.268, 14.324], [-4.444, 2.924, 14.222], [-10.422, 9.682, 14.192], [0.453, 7.908, 14.471], [-8.53, 7.901, 14.587], [1.834, 5.722, 14.704], [-7.13, 5.713, 14.632], [-2.515, 4.231, 15.467], [-8.524, 11.072, 15.136], [-5.54, 7.55, 15.29], [-14.346, 7.463, 15.256], [-0.802, 6.17, 15.834], [-9.979, 6.068, 16.072], [0.459, 3.933, 16.095], [-8.354, 3.923, 16.072], [-5.37, 4.559, 16.081], [-11.356, 11.378, 16.126], [-3.527, 8.79, 16.174], [-12.517, 8.987, 16.332], [-3.981, 1.924, 16.59], [-9.932, 8.739, 16.577], [-1.259, 2.066, 16.32], [-7.365, 9.206, 16.571], [-13.552, 13.444, 17.345], [-13.671, 11.149, 18.368], [-11.17, 15.245, 18.08], [-15.681, 14.922, 18.75], [-16.141, 12.335, 18.17], [-13.463, 16.625, 18.387], [-18.172, 16.458, 18.367], [-18.381, 13.589, 17.813], [-15.714, 17.748, 18.24], [-21.237, 17.952, 18.261], [-20.561, 14.954, 18.008], [-18.017, 19.098, 18.291], [-23.827, 18.014, 17.987], [-23.511, 15.572, 18.685], [-19.723, 20.299, 17.094], [-11.143, 12.666, 18.28], [-26.325, 16.646, 18.422], [-23.606, 20.592, 17.838], [-12.379, 14.574, 20.096], [-12.445, 11.935, 20.253], [-12.727, 9.248, 20.262], [-14.681, 15.923, 20.466], [-14.844, 13.108, 20.261], [-15.105, 10.472, 20.299], [-17.119, 17.018, 20.331], [-17.424, 14.303, 20.247], [-17.518, 11.748, 20.25], [-19.612, 18.101, 20.239], [-19.811, 15.521, 20.24], [-19.952, 12.909, 20.22], [-22.205, 19.196, 20.126], [-22.262, 16.644, 20.304], [-22.493, 13.871, 20.114], [-24.741, 20.221, 20.119], [-24.862, 17.634, 20.269], [-25.214, 14.945, 20.305], [-13.56, 13.919, 22.293], [-13.75, 11.286, 22.293], [-10.876, 15.424, 22.293], [-16.054, 15.047, 22.293], [-16.244, 12.414, 22.293], [-13.37, 16.552, 22.293], [-18.547, 16.176, 22.293], [-18.737, 13.543, 22.293], [-15.864, 17.68, 22.293], [-21.041, 17.304, 22.293], [-21.231, 14.671, 22.293], [-18.357, 18.809, 22.293], [-23.535, 18.433, 22.293], [-23.725, 15.8, 22.293], [-20.851, 19.937, 22.293], [-11.066, 12.79, 22.293], [-26.219, 16.928, 22.293], [-23.345, 21.066, 22.293], [-12.218, 14.671, 24.397], [-12.408, 12.038, 24.397], [-12.598, 9.405, 24.397], [-14.712, 15.8, 24.397], [-14.902, 13.167, 24.397], [-15.092, 10.534, 24.397], [-17.206, 16.928, 24.397], [-17.395, 14.295, 24.397], [-17.585, 11.662, 24.397], [-19.699, 18.057, 24.397], [-19.889, 15.424, 24.397], [-20.079, 12.79, 24.397], [-22.193, 19.185, 24.397], [-22.383, 16.552, 24.397], [-22.573, 13.919, 24.397], [-24.687, 20.314, 24.397], [-24.877, 17.68, 24.397], [-25.067, 15.047, 24.397]]}, "structure_relaxed_by_DFT": {"cell_angstrom": [[3.064, 6.771, 0.0], [-14.963, 6.771, 0.0], [0.0, 0.0, 29.897]], "elements": ["Ti", "Ti", "Ti", "Ti", "Si", "Si", "Ti", "Ti", "Ti", "Ti", "Si", "Si", "Ti", "Ti", "Si", "Si", "Ti", "Ti", "Ti", "Ti", "Si", "Si", "Ti", "Ti", "Ti", "Ti", "Si", "Si", "Ti", "Ti", "Si", "Si", "Ti", "Ti", "Ti", "Ti", "Si", "Si", "Ti", "Ti", "Ti", "Ti", "Si", "Si", "Ti", "Ti", "Si", "Si", "Ti", "Ti", "Ti", "Ti", "Si", "Si", "Ti", "Ti", "Ti", "Ti", "Si", "Si", "Ti", "Ti", "Si", "Si", "Ti", "Ti", "Ti", "Ti", "Si", "Si", "Ti", "Ti", "Ti", "Ti", "Si", "Si", "Ti", "Ti", "Si", "Si", "Ti", "Ti", "Ti", "Ti", "Si", "Si", "Ti", "Ti", "Ti", "Ti", "Si", "Si", "Ti", "Ti", "Si", "Si", "V", "V", "V", "V", "V", "V", "V", "V", "V", "V", "V", "V", "V", "V", "V", "V", "V", "V", "V", "V", "V", "V", "V", "V", "V", "V", "V", "V", "V", "V", "V", "V", "V", "V", "V", "V", "V", "V", "V", "V", "V", "V", "V", "V", "V", "V", "V", "V", "V", "V", "V", "V", "V", "V", "V", "V", "V", "V", "V", "V", "V", "V", "V", "V", "V", "V", "V", "V", "V", "V", "V", "V"], "positions_angstrom": [[-3.651, 2.605, 5.5], [-9.601, 9.376, 5.5], [1.181, 2.77, 5.7], [-4.768, 9.541, 5.7], [-0.786, 6.891, 5.846], [-9.8, 6.891, 5.846], [1.796, 7.247, 5.846], [-7.218, 7.247, 5.846], [-5.739, 4.661, 6.399], [-11.688, 11.432, 6.399], [-4.654, 7.025, 6.165], [-13.667, 7.025, 6.165], [-2.682, 5.23, 6.44], [-8.632, 12.001, 6.44], [-1.295, 3.04, 6.533], [-7.244, 9.811, 6.533], [-2.668, 8.343, 7.215], [-11.682, 8.343, 7.215], [0.328, 4.964, 7.283], [-8.686, 4.964, 7.283], [-4.104, 3.46, 7.873], [-10.054, 10.23, 7.873], [-2.686, 1.252, 7.895], [-8.636, 8.023, 7.895], [0.307, 1.906, 8.243], [-5.643, 8.677, 8.243], [2.285, 6.273, 8.226], [-6.728, 6.273, 8.226], [-4.134, 5.951, 8.548], [-13.148, 5.951, 8.548], [-1.558, 6.375, 8.6], [-10.572, 6.375, 8.6], [-6.443, 3.924, 9.23], [-12.392, 10.694, 9.23], [-1.888, 3.914, 9.218], [-7.838, 10.685, 9.218], [-3.666, 8.21, 9.786], [-12.68, 8.21, 9.786], [-1.084, 8.627, 9.914], [-10.098, 8.627, 9.914], [0.384, 5.937, 10.229], [-8.629, 5.937, 10.229], [-1.565, 1.589, 10.231], [-7.514, 8.36, 10.231], [-5.594, 6.61, 10.554], [-14.608, 6.61, 10.554], [-4.212, 4.385, 10.652], [-10.162, 11.156, 10.652], [0.39, 2.883, 11.244], [-5.562, 9.678, 11.234], [-2.568, 6.252, 11.187], [-11.574, 6.249, 11.213], [2.003, 4.766, 11.827], [-7.005, 4.79, 11.832], [-2.529, 9.317, 11.898], [-11.558, 9.317, 11.886], [-2.548, 3.211, 12.227], [-8.503, 9.988, 12.222], [-0.614, 7.534, 12.19], [-9.646, 7.568, 12.263], [-1.07, 0.502, 12.55], [-7.043, 7.317, 12.564], [-4.45, 7.699, 12.626], [-13.436, 7.694, 12.656], [-0.318, 5.227, 13.27], [-9.336, 5.26, 13.329], [-4.766, 5.238, 13.188], [-10.74, 12.006, 13.195], [-0.634, 2.754, 13.919], [-6.594, 9.56, 13.906], [-3.998, 9.95, 13.887], [-13.002, 9.954, 13.936], [-2.514, 7.223, 14.196], [-11.504, 7.266, 14.301], [-4.427, 2.926, 14.208], [-10.389, 9.679, 14.171], [0.469, 7.886, 14.46], [-8.513, 7.879, 14.593], [1.85, 5.713, 14.696], [-7.077, 5.698, 14.591], [-2.494, 4.225, 15.476], [-8.487, 11.045, 15.145], [-5.48, 7.542, 15.243], [-14.32, 7.459, 15.208], [-0.831, 6.186, 15.82], [-9.998, 6.074, 16.11], [0.433, 3.942, 16.057], [-8.337, 3.91, 16.027], [-5.337, 4.574, 16.062], [-11.329, 11.354, 16.102], [-3.483, 8.804, 16.145], [-12.534, 9.037, 16.34], [-3.934, 1.935, 16.573], [-9.933, 8.745, 16.545], [-1.221, 2.03, 16.285], [-7.318, 9.185, 16.542], [-13.523, 13.409, 17.322], [-13.62, 11.065, 18.293], [-11.19, 15.172, 18.017], [-15.748, 14.849, 18.634], [-16.075, 12.25, 18.139], [-13.478, 16.578, 18.353], [-18.146, 16.476, 18.339], [-18.296, 13.566, 17.725], [-15.675, 17.734, 18.192], [-21.274, 17.924, 18.176], [-20.481, 14.978, 17.964], [-17.972, 19.153, 18.282], [-23.822, 18.003, 17.964], [-23.498, 15.538, 18.623], [-19.638, 20.242, 16.986], [-11.146, 12.624, 18.273], [-26.296, 16.542, 18.43], [-23.692, 20.615, 17.809], [-12.315, 14.545, 20.066], [-12.438, 11.892, 20.172], [-12.749, 9.23, 20.214], [-14.672, 15.859, 20.352], [-14.813, 13.104, 20.15], [-15.101, 10.46, 20.215], [-17.123, 16.996, 20.242], [-17.385, 14.285, 20.167], [-17.503, 11.693, 20.16], [-19.62, 18.083, 20.149], [-19.793, 15.506, 20.184], [-19.92, 12.908, 20.151], [-22.185, 19.135, 20.048], [-22.242, 16.606, 20.237], [-22.468, 13.862, 20.092], [-24.715, 20.198, 20.061], [-24.829, 17.604, 20.2], [-25.187, 14.89, 20.235], [-13.546, 13.882, 22.146], [-13.736, 11.249, 22.146], [-10.862, 15.387, 22.146], [-16.04, 15.01, 22.146], [-16.23, 12.377, 22.146], [-13.356, 16.515, 22.146], [-18.534, 16.139, 22.146], [-18.724, 13.506, 22.146], [-15.85, 17.644, 22.146], [-21.028, 17.267, 22.146], [-21.218, 14.634, 22.146], [-18.344, 18.772, 22.146], [-23.522, 18.396, 22.146], [-23.712, 15.763, 22.146], [-20.838, 19.9, 22.146], [-11.052, 12.754, 22.146], [-26.206, 16.891, 22.146], [-23.332, 21.029, 22.146], [-12.204, 14.634, 24.251], [-12.394, 12.001, 24.251], [-12.584, 9.368, 24.251], [-14.698, 15.763, 24.251], [-14.888, 13.13, 24.251], [-15.078, 10.497, 24.251], [-17.192, 16.891, 24.251], [-17.382, 14.258, 24.251], [-17.572, 11.625, 24.251], [-19.686, 18.02, 24.251], [-19.876, 15.387, 24.251], [-20.066, 12.754, 24.251], [-22.18, 19.148, 24.251], [-22.37, 16.515, 24.251], [-22.56, 13.882, 24.251], [-24.674, 20.277, 24.251], [-24.864, 17.644, 24.251], [-25.054, 15.01, 24.251]]}, "notes_on_the_results": {"warnings": ["The first layer's atoms have moved sideways against one another by 0.5 Å in rms, so that layer has turned or rearranged under the rest of the film, and the results are for that structure. In PET-MAD this placing takes 3.55 J/m² to part, against a median of 3.50 for all 16."]}, "run_times": ["search of a film's placings with PET-MAD (168 atoms): 107 s on 16 vCPUs (Intel Xeon).", "r²SCAN+rVV10 relaxation of a slab, 6 runs (72 to 168 atoms): 131 to 1,640 s each on 16 vCPUs (AMD EPYC, Intel Xeon)."]}